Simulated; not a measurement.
{"material": "amorphous SiO₂/largely crystalline HfO₂ with an oxide layer of 50% Ca and 50% Nb, at 3.6×10¹⁴ cations/cm²", "family": "thinner and thicker dipole layers between amorphous silica and largely crystalline hafnia", "design": {"dopant": "Ca", "codopant": "Nb", "share": 50, "cations": 4}, "added_cations_1e14_per_cm2": {"Ca": 1.81, "Nb": 1.81}, "method": "Learned potentials made this structure. NEP89 quenched the two films, and PET-MAD relaxed them, and then, with every mass set to 25 u, melted the middle of the stack at 5000 K, held it at 3200 K for 4.5 ps, cooled it to 1400 K in 9 ps and then to 100 K, and relaxed it. r²SCAN at 500 eV (PAW, Γ point, dipole correction) then relaxed it for up to 12 steps, towards 0.12 eV/Å. Atoms tagged 0 stayed where the potentials put them, and those tagged 2 moved as one body. The undoped stacks' and crystalline oxides' values were calculated beforehand in the DFT code, with the same PAW files. A threshold shift is the vacuum step of a blank, which is the same stack with a layer of HfO₂, less this stack's. The blank's layer has as many cations as this one. What HSE06 adds to the blank is taken from a blank with eight. No cell was tested for whether bonds still join the silica to the hafnia.", "check_against_measurements": "At this dose the method failed its check. With La, Al and Y, mean shifts from the blank were 0.165 V off, where predicting no shift gives 0.166, though the three came out in the measured order. From the stack with no layer, which wasn't the check's zero, they were 0.05 V off. The measured values were interpolated or scaled from other doses, and the other elements and quantities are unchecked at this one. No measured shift was compared for Ca. No measured shift was compared for Nb.", "limits": "There is no silicon channel, gate metal or fixed charge, and the layer was put at the interface by hand. The potentials have no explicit long-range electrostatics. PET-MAD's energies favour large dipoles more than r²SCAN's do, so it probably exaggerates differences between layers. The slab's free faces can set its gap. The melt's height is fixed by an assumed volume for each oxide, which the added thickness mostly repeats.", "note": "This is one small glass. Its step scatters from glass to glass by 0.6 to 1.2 V, depending on the layer, so only the mean of many is a prediction. A state's shares are as the DFT code divides it among the atoms, and another division would give other shares.", "zero_of_the_shifts": "The blank only adds HfO₂ to HfO₂, which should shift nothing, yet its vacuum step lies 0.21 ± 0.05 V from that of the stack with no layer, for an unknown cause. So the zero of these shifts is unsure by about that much, and those from the blank were mostly more negative than the measured ones.", "threshold_shift_of_all_cells_V": {"mean": -0.224, "standard_error": 0.067, "cells": 128, "mean_from_the_stack_with_no_layer": -0.011}, "r2SCAN": {"vacuum_step_hafnia_less_silica_eV": -1.184, "slab_gap_eV": 4.006, "highest_filled_state_shares": {"O": 0.95, "Si": 0.01, "Hf": 0.03, "Nb": 0.0, "Ca": 0.01}, "lowest_empty_state_shares": {"O": 0.33, "Si": 0.02, "Hf": 0.01, "Nb": 0.63, "Ca": 0.0}, "threshold_shift_V": -0.608, "largest_force_left_eV_per_angstrom": 0.051, "dopants": {"Ca": {"effective_coordination_number": 4.71, "oxygen_bond_angstrom": 2.322, "share_of_its_oxygens_on_Si": 0.5, "share_of_its_oxygens_on_Hf": 0.7}, "Nb": {"effective_coordination_number": 4.12, "oxygen_bond_angstrom": 1.892, "share_of_its_oxygens_on_Si": 0.56, "share_of_its_oxygens_on_Hf": 0.22}}, "Si_O_Si_bridges": 42, "oxygens_on_one_Si": 12, "O_O_bonds": 0}, "structure_from_the_learned_potentials": {"cell_angstrom": [10.5, 10.5, 28.0], "elements": "O Si O O O O O O O O O O O Si Si Si O O Si Si O O O O Si Si O Si Si O Si O Si O O O O Si O Si Si O O O Si O O O O O Si O O O O O O O Si O Si O Si O O Si Si Si Si O O O O Hf O O O Hf O O O Hf O O Hf O O Hf Hf O O Hf O O O O Hf O O O O Hf Hf O Hf O Hf Hf O Hf O O O Hf O O Hf O O Hf O O O Hf Hf O Hf O O O O Hf Hf O O Hf O O O O O Hf O O Nb Ca O O Ca O O O Nb O O", "tags": "10011000111011110011001000001110011011000111110101101001111000011100110012112122211122112221111112212122222121121222112122112111221221122111222111111111111", "positions_angstrom": [[8.998, 9.027, 13.027], [8.002, 7.991, 6.145], [7.133, 3.147, 7.515], [7.915, 6.576, 9.515], [0.933, 5.972, 10.748], [8.863, 3.274, 5.608], [6.727, 7.056, 5.758], [1.797, 2.548, 8.594], [1.909, 7.446, 13.519], [4.014, 3.091, 15.378], [8.826, 5.364, 11.647], [3.029, 1.208, 6.68], [0.433, 9.998, 11.751], [5.203, 9.098, 14.119], [0.237, 2.636, 13.686], [3.141, 4.426, 15.156], [7.755, 9.486, 5.483], [6.931, 1.698, 5.259], [7.304, 4.71, 11.818], [4.371, 0.183, 11.743], [6.109, 5.636, 7.891], [7.339, 0.576, 7.619], [10.266, 3.913, 9.936], [2.779, 5.827, 8.496], [5.842, 5.8, 6.304], [6.678, 1.872, 8.386], [9.803, 2.257, 8.063], [6.895, 0.259, 6.06], [4.243, 8.671, 9.484], [0.11, 3.894, 12.596], [10.331, 4.802, 11.275], [10.271, 7.116, 8.276], [10.006, 3.238, 6.745], [2.911, 0.674, 11.242], [7.471, 3.09, 12.098], [5.298, 10.439, 6.062], [6.316, 5.033, 10.53], [7.158, 1.645, 11.406], [10.113, 4.796, 7.191], [2.876, 5.554, 6.896], [8.895, 7.682, 8.934], [7.139, 2.041, 9.862], [8.241, 0.439, 11.522], [2.754, 8.018, 9.778], [9.326, 9.65, 11.569], [1.454, 1.733, 13.023], [8.03, 8.326, 7.729], [6.546, 5.372, 13.073], [1.516, 6.285, 6.311], [7.55, 7.184, 14.982], [1.342, 0.84, 11.674], [4.183, 9.732, 8.228], [5.618, 1.255, 11.875], [0.881, 2.665, 6.096], [4.234, 6.1, 6.173], [9.177, 8.742, 10.19], [4.213, 10.148, 13.27], [4.817, 9.516, 10.743], [2.387, 6.42, 10.013], [3.01, 3.944, 6.703], [10.464, 6.344, 6.852], [6.355, 4.455, 5.488], [4.367, 0.51, 7.266], [9.542, 1.53, 13.724], [0.479, 1.549, 10.502], [6.357, 6.187, 9.372], [2.219, 2.569, 7.015], [7.271, 3.165, 5.903], [0.332, 2.558, 9.292], [5.321, 7.446, 9.437], [9.401, 7.14, 5.846], [5.075, 1.674, 8.168], [9.812, 6.894, 16.771], [9.175, 10.046, 22.314], [7.389, 1.53, 15.381], [7.45, 9.96, 18.415], [5.675, 8.582, 20.92], [9.324, 5.935, 18.441], [2.175, 0.805, 20.733], [2.176, 3.331, 20.922], [7.426, 0.84, 22.689], [8.545, 0.055, 14.584], [2.165, 9.716, 17.042], [5.344, 6.855, 16.826], [7.424, 7.464, 21.21], [3.924, 6.09, 22.681], [0.462, 7.251, 19.056], [4.009, 3.146, 17.561], [2.176, 10.048, 22.315], [3.926, 8.898, 22.741], [9.173, 0.8, 20.73], [5.799, 0.515, 18.697], [7.439, 2.006, 19.019], [4.667, 9.337, 15.629], [4.222, 5.657, 14.856], [7.464, 6.664, 18.956], [7.433, 2.882, 16.918], [3.926, 0.84, 22.685], [2.176, 8.581, 20.923], [5.923, 4.091, 17.81], [5.676, 6.057, 20.728], [2.19, 5.887, 18.536], [3.925, 2.215, 21.214], [9.175, 3.326, 20.925], [5.676, 4.799, 22.31], [7.422, 3.65, 22.74], [3.924, 7.466, 21.212], [0.336, 3.111, 17.226], [7.424, 8.898, 22.737], [3.846, 8.406, 17.209], [3.78, 4.692, 18.874], [0.427, 3.647, 22.74], [8.917, 4.192, 17.496], [5.676, 10.049, 22.314], [9.177, 8.577, 20.922], [0.423, 6.088, 22.69], [9.085, 0.594, 18.677], [3.932, 7.243, 19.037], [9.179, 6.05, 20.729], [2.141, 0.581, 18.582], [2.17, 6.054, 20.731], [3.926, 3.649, 22.74], [0.6, 4.683, 18.543], [0.482, 8.525, 17.238], [0.425, 7.46, 21.215], [2.169, 7.244, 17.004], [5.595, 5.905, 18.583], [4.144, 9.883, 18.557], [0.426, 8.897, 22.741], [7.425, 6.091, 22.681], [3.903, 1.87, 19.144], [2.175, 4.798, 22.313], [7.424, 2.213, 21.215], [0.237, 9.918, 18.662], [2.493, 4.594, 16.652], [0.426, 2.212, 21.214], [5.675, 3.332, 20.919], [9.774, 9.427, 15.761], [5.502, 1.688, 17.105], [0.409, 1.932, 19.082], [5.678, 0.806, 20.733], [9.176, 4.797, 22.314], [0.423, 0.838, 22.685], [7.009, 4.409, 15.55], [6.287, 5.948, 14.921], [9.68, 7.396, 14.454], [0.462, 3.206, 15.184], [2.368, 4.747, 13.767], [5.241, 1.284, 14.858], [4.916, 7.604, 13.55], [9.313, 1.714, 17.043], [6.636, 9.834, 14.064], [3.263, 6.418, 13.16], [2.171, 2.061, 17.265], [3.385, 6.025, 11.272]]}, "structure_after_r2SCAN": {"cell_angstrom": [10.5, 10.5, 28.0], "elements": "O Si O O O O O O O O O O O Si Si Si O O Si Si O O O O Si Si O Si Si O Si O Si O O O O Si O Si Si O O O Si O O O O O Si O O O O O O O Si O Si O Si O O Si Si Si Si O O O O Hf O O O Hf O O O Hf O O Hf O O Hf Hf O O Hf O O O O Hf O O O O Hf Hf O Hf O Hf Hf O Hf O O O Hf O O Hf O O Hf O O O Hf Hf O Hf O O O O Hf Hf O O Hf O O O O O Hf O O Nb Ca O O Ca O O O Nb O O", "tags": "10011000111011110011001000001110011011000111110101101001111000011100110012112122211122112221111112212122222121121222112122112111221221122111222111111111111", "positions_angstrom": [[9.184, 9.029, 12.957], [8.002, 7.991, 6.145], [7.133, 3.147, 7.515], [7.933, 6.577, 9.531], [0.988, 5.972, 10.745], [8.863, 3.274, 5.608], [6.727, 7.056, 5.758], [1.797, 2.548, 8.594], [2.069, 7.358, 13.446], [4.316, 3.049, 15.182], [8.896, 5.36, 11.67], [3.029, 1.208, 6.68], [0.583, 9.96, 11.616], [5.41, 9.026, 13.969], [0.416, 2.568, 13.562], [3.391, 4.355, 14.998], [7.755, 9.486, 5.483], [6.931, 1.698, 5.259], [7.382, 4.665, 11.785], [4.491, 0.159, 11.678], [6.109, 5.636, 7.891], [7.339, 0.576, 7.619], [10.27, 3.933, 9.903], [2.779, 5.827, 8.496], [5.842, 5.8, 6.304], [6.678, 1.872, 8.386], [9.803, 2.257, 8.063], [6.895, 0.259, 6.06], [4.297, 8.66, 9.468], [0.227, 3.855, 12.528], [10.394, 4.798, 11.249], [10.271, 7.116, 8.276], [10.006, 3.238, 6.745], [3.042, 0.629, 11.125], [7.622, 3.055, 12.057], [5.298, 10.439, 6.062], [6.394, 4.971, 10.492], [7.272, 1.623, 11.378], [10.113, 4.796, 7.191], [2.876, 5.554, 6.896], [8.895, 7.682, 8.934], [7.172, 2.029, 9.846], [8.367, 0.432, 11.452], [2.811, 8.023, 9.799], [9.46, 9.658, 11.497], [1.66, 1.713, 12.906], [8.03, 8.326, 7.729], [6.552, 5.248, 13.02], [1.516, 6.285, 6.311], [7.715, 7.158, 14.737], [1.477, 0.813, 11.571], [4.183, 9.732, 8.228], [5.732, 1.24, 11.867], [0.881, 2.665, 6.096], [4.234, 6.1, 6.173], [9.233, 8.742, 10.15], [4.355, 10.091, 13.193], [4.97, 9.513, 10.675], [2.439, 6.418, 10.008], [3.01, 3.944, 6.703], [10.464, 6.344, 6.852], [6.355, 4.455, 5.488], [4.367, 0.51, 7.266], [9.78, 1.404, 13.592], [0.53, 1.574, 10.5], [6.384, 6.159, 9.373], [2.219, 2.569, 7.015], [7.271, 3.165, 5.903], [0.336, 2.567, 9.284], [5.35, 7.418, 9.424], [9.401, 7.14, 5.846], [5.075, 1.674, 8.168], [10.043, 6.67, 16.553], [9.433, 9.773, 22.086], [7.602, 1.542, 15.103], [7.677, 9.75, 18.1], [5.932, 8.309, 20.693], [9.584, 5.71, 18.232], [2.432, 0.532, 20.506], [2.433, 3.057, 20.695], [7.683, 0.566, 22.462], [8.774, -0.026, 14.512], [2.409, 9.498, 16.838], [5.648, 6.68, 16.67], [7.682, 7.19, 20.983], [4.181, 5.817, 22.454], [0.71, 7.012, 18.832], [4.244, 2.941, 17.353], [2.433, 9.774, 22.088], [4.184, 8.625, 22.514], [9.431, 0.526, 20.504], [6.041, 0.308, 18.443], [7.687, 1.757, 18.796], [4.914, 9.144, 15.496], [4.39, 5.658, 14.774], [7.722, 6.43, 18.759], [7.668, 2.736, 16.716], [4.183, 0.567, 22.458], [2.433, 8.307, 20.696], [6.162, 3.868, 17.628], [5.933, 5.783, 20.501], [2.44, 5.657, 18.321], [4.182, 1.942, 20.987], [9.432, 3.052, 20.698], [5.933, 4.526, 22.083], [7.68, 3.376, 22.513], [4.181, 7.193, 20.985], [0.572, 2.886, 17.064], [7.682, 8.624, 22.51], [4.079, 8.2, 17.027], [4.033, 4.463, 18.676], [0.684, 3.374, 22.513], [9.184, 3.934, 17.37], [5.934, 9.775, 22.086], [9.434, 8.304, 20.695], [0.68, 5.815, 22.463], [9.319, 0.346, 18.427], [4.187, 7.001, 18.82], [9.436, 5.776, 20.502], [2.395, 0.354, 18.358], [2.427, 5.781, 20.504], [4.183, 3.376, 22.513], [0.852, 4.454, 18.36], [0.728, 8.299, 17.033], [0.682, 7.187, 20.988], [2.421, 7.027, 16.797], [5.851, 5.673, 18.4], [4.385, 9.659, 18.373], [0.683, 8.623, 22.514], [7.682, 5.818, 22.454], [4.159, 1.636, 18.914], [2.432, 4.525, 22.086], [7.681, 1.939, 20.988], [0.476, 9.678, 18.456], [2.719, 4.405, 16.489], [0.683, 1.938, 20.987], [5.932, 3.059, 20.692], [9.994, 9.26, 15.636], [5.737, 1.489, 16.86], [0.647, 1.681, 18.848], [5.935, 0.533, 20.506], [9.433, 4.524, 22.087], [0.68, 0.564, 22.458], [7.358, 4.409, 15.47], [6.494, 5.887, 14.869], [9.867, 7.28, 14.259], [0.65, 3.116, 15.055], [2.615, 4.644, 13.612], [5.49, 1.263, 14.566], [5.088, 7.564, 13.346], [9.539, 1.456, 16.776], [6.821, 9.803, 13.924], [3.45, 6.371, 13.061], [2.426, 1.838, 17.039], [3.491, 5.96, 11.177]]}, "run_times": ["melt and quench of 2 cells with the learned potential PET-MAD, 64 runs (155 atoms): 2,238 to 5,243 s each on 4 vCPUs (AMD EPYC, Intel Xeon).", "r²SCAN relaxation, 128 runs (155 atoms): 98 to 640 s each on 16 vCPUs (AMD EPYC, Intel Xeon).", "HSE06 single point, 4 runs (155 atoms): 400 to 647 s each on 16 vCPUs (AMD EPYC)."]}